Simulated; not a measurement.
{"material": "amorphous Si₄₈Al₃₂Y₂₀ oxide", "family": "silicate glasses and oxynitrides", "design": {"base": "Si", "second": "Al", "second_percent": 32, "third": "Y", "third_percent": 20, "fourth": null, "fourth_percent": 0, "nitrogen": 0}, "nominal_atomic_percent": {"Al": 11.68, "O": 63.5, "Si": 17.52, "Y": 7.3}, "method": "One cell of this glass, which learned potentials quenched from the melt and DFT then relaxed. One cell's values scatter about the glass's. Springs kept the hot anions from pairing. So fast a quench leaves more disorder than a real glass has, and the composition may really crystallise or unmix. VASP then calculated the cells in r²SCAN+rVV10 at one k-point, without spin. A cell counts as relaxed if no force is over 0.15 eV/Å. A learned potential proposes how the ions follow a strain or a field, and directions in which it slides are pinned. That can leave one cell's modulus a fifth too high. The moduli are Voigt's averages, an upper bound. Neighbours are counted within 1.32 times the cation's usual distance to its three nearest anions, and their means are over the cations. The mean bond length averages each kind of bond's median. The formation energy is from the elements' crystals and molecules, whose runs had their own cutoff and k-meshes, with no correction. The electrons' responses are plain r²SCAN's. The spectrum is of independent electrons on a finer mesh, with the empty bands raised by HSE06's shift. Tauc's line is fitted where α is 30,000 to 200,000 per cm, and no gap is given where it ends well below the cells' lowest transitions. The index is at 633 nm, from ε∞ in a finite field, with that spectrum's dispersion.", "check_against_measurements": {"summary": "Against measurements on dense films and bulk glasses of oxides and oxynitrides, this method's mean error, and its root-mean-square error in a change, were: density 1% low and 5% (45 cases); Young's modulus 18% low and 21% (29 cases); index 1% high and 3% (34 cases); dielectric constant κ 3% low and 37% (76 cases); Tauc gap 13% low and 23% (31 cases, and 1 with no value). Over amorphous materials of all sorts, they were 1% high and 2% for 50 bond lengths, and 1% high and 13% for 53 coordination numbers. No formation energy or thermal conductivity was compared.", "properties": {"density": {"bar": "met", "least_change_taken_as_resolved": "12%"}, "Young's modulus": {"bar": "missed, with an error in a change of 21% (23% among films), against a bar of 11% and 64% for predicting no change", "least_change_taken_as_resolved": "26%"}, "refractive index": {"bar": "missed, with an error in a change of 4.1% among films, against a bar of 3.5% and 19% for predicting no change", "least_change_taken_as_resolved": "7%"}, "dielectric constant κ": {"bar": "missed, with an error in a change of 37% (45% among films), against a bar of 15% and 90% for predicting no change", "least_change_taken_as_resolved": "45%"}, "Tauc gap": {"bar": "missed, with an error in a change of 23%, against a bar of 9% and 39% for predicting no change", "least_change_taken_as_resolved": "26%"}, "mean bond length": {"bar": "missed, with an error in a change of 2.7% among films, against a bar of 2% and 22% for predicting no change", "least_change_taken_as_resolved": "4%"}, "mean coordination number": {"bar": "missed, with an error in a change of 13% (15% among films), against a bar of 10% and 69% for predicting no change", "least_change_taken_as_resolved": "17%"}}}, "atoms_in_the_cell": {"Al": 12, "O": 64, "Si": 17, "Y": 8}, "density_g_per_cm3": 3.302, "youngs_modulus_gpa": 93.822, "mean_coordination": 4.784, "mean_bond_length_angstrom": 1.919, "formation_energy_ev_per_atom": -3.248, "static_dielectric_constant": 8.674, "refractive_index": 1.667, "tauc_gap_ev": 6.388, "bulk_modulus_gpa": 64.427, "shear_modulus_gpa": 37.311, "electronic_dielectric_constant": 2.737, "hse06_gap_between_levels_at_gamma_ev": 5.959, "failures": [], "structure_from_the_learned_potential": {"cubic_cell_side_angstrom": 10.955, "positions_angstrom": {"Al": [[6.159, 3.452, 1.749], [2.253, 0.239, 0.897], [10.229, 6.824, 1.25], [6.479, 6.577, 2.662], [0.862, 5.04, 6.37], [3.38, 1.14, 8.948], [9.174, 1.314, 8.486], [5.065, 5.361, 6.624], [7.732, 6.22, 7.806], [0.087, 8.207, 5.742], [4.036, 5.846, 1.828], [8.646, 4.807, 3.355]], "O": [[8.531, 5.596, 4.984], [3.313, 1.219, 10.709], [2.432, 2.385, 8.034], [4.781, 7.078, 2.787], [9.231, 8.058, 8.169], [1.249, 8.476, 4.436], [10.927, 9.702, 6.757], [2.127, 8.126, 2.14], [9.101, 3.258, 4.064], [1.466, 4.922, 8.072], [8.71, 0.665, 4.173], [10.943, 1.583, 8.611], [0.989, 10.423, 2.749], [2.637, 8.129, 8.239], [9.294, 1.389, 6.586], [4.966, 1.369, 8.092], [6.829, 6.912, 0.99], [2.407, 10.726, 8.493], [3.146, 4.676, 2.805], [7.238, 7.546, 3.833], [6.909, 4.79, 2.801], [0.228, 1.573, 4.233], [0.985, 3.058, 10.784], [7.608, 2.698, 1.185], [2.386, 9.093, 10.715], [7.368, 7.417, 6.521], [0.389, 8.963, 9.175], [0.361, 6.717, 6.633], [7.658, 2.193, 8.306], [7.182, 10.595, 6.25], [6.59, 0.44, 9.848], [6.657, 4.911, 7.257], [4.111, 4.267, 7.625], [0.759, 0.396, 10.913], [3.416, 6.65, 0.396], [4.999, 4.595, 0.983], [4.71, 6.723, 7.676], [10.463, 8.261, 2.208], [4.597, 5.412, 4.977], [2.048, 1.615, 2.236], [9.48, 8.13, 5.04], [9.665, 5.534, 2.204], [9.176, 5.281, 8.034], [10.795, 3.608, 6.352], [8.354, 0.106, 0.847], [9.215, 7.057, 10.759], [3.186, 4.233, 9.922], [5.931, 10.45, 1.317], [3.963, 2.902, 4.711], [5.074, 1.994, 2.042], [6.986, 6.75, 9.338], [0.802, 6.837, 0.2], [5.821, 3.104, 9.926], [6.952, 2.12, 5.562], [3.944, 8.592, 5.882], [7.344, 9.029, 10.439], [2.059, 4.706, 5.201], [5.143, 10.849, 3.838], [9.92, 1.783, 2.024], [9.077, 10.52, 8.613], [3.533, 10.524, 1.981], [2.411, 0.57, 4.898], [5.05, 9.27, 8.191], [9.497, 1.906, 10.402]], "Si": [[4.103, 8.215, 7.442], [8.769, 1.665, 0.902], [1.551, 0.817, 3.561], [9.684, 1.835, 3.609], [2.171, 7.646, 0.558], [7.639, 7.416, 10.692], [1.992, 9.323, 9.112], [0.797, 8.805, 2.922], [3.433, 4.4, 4.442], [8.181, 7.23, 5.081], [2.721, 3.961, 8.405], [4.946, 0.369, 2.282], [10.145, 9.394, 8.141], [0.242, 1.769, 10.252], [6.244, 1.857, 9.043], [7.998, 0.866, 5.64], [7.027, 10.481, 0.166]], "Y": [[3.83, 8.854, 3.823], [8.542, 3.731, 6.422], [5.174, 5.124, 9.632], [10.774, 6.475, 8.876], [0.747, 1.63, 6.528], [4.87, 1.252, 5.586], [2.94, 3.155, 0.876], [7.13, 9.276, 7.93]]}}, "structure_relaxed_by_dft": {"cubic_cell_side_angstrom": 10.845, "positions_angstrom": {"Al": [[6.118, 3.439, 1.781], [2.227, 0.169, 0.875], [10.178, 6.695, 1.221], [6.406, 6.522, 2.654], [0.846, 5.048, 6.252], [3.343, 1.061, 8.836], [9.055, 1.298, 8.381], [5.08, 5.272, 6.526], [7.789, 6.256, 7.711], [0.095, 8.187, 5.708], [4.001, 5.828, 1.78], [8.617, 4.766, 3.339]], "O": [[8.527, 5.622, 4.927], [3.303, 1.136, 10.582], [2.421, 2.317, 7.925], [4.72, 7.035, 2.787], [9.065, 7.923, 8.077], [1.248, 8.451, 4.406], [10.81, 9.641, 6.761], [2.131, 7.988, 2.141], [9.033, 3.222, 4.061], [1.532, 4.883, 7.912], [8.557, 0.651, 4.089], [10.816, 1.549, 8.493], [0.999, 10.295, 2.611], [2.484, 7.953, 8.268], [9.159, 1.366, 6.491], [4.918, 1.287, 7.987], [6.754, 6.765, 0.967], [2.318, 10.587, 8.335], [3.075, 4.65, 2.698], [7.194, 7.555, 3.74], [6.876, 4.754, 2.826], [0.236, 1.466, 4.203], [1.004, 3.068, 10.622], [7.53, 2.652, 1.201], [2.327, 9.086, 10.658], [7.247, 7.397, 6.417], [0.286, 8.868, 9.171], [0.32, 6.705, 6.595], [7.556, 2.19, 8.216], [7.03, 10.494, 6.202], [6.517, 0.392, 9.75], [6.682, 4.921, 7.173], [4.158, 4.088, 7.444], [0.738, 0.401, 10.781], [3.48, 6.656, 0.321], [4.984, 4.57, 0.988], [4.585, 6.555, 7.645], [10.348, 8.13, 2.183], [4.648, 5.221, 4.862], [2.048, 1.598, 2.191], [9.387, 8.18, 4.992], [9.671, 5.38, 2.161], [9.168, 5.207, 7.966], [10.784, 3.546, 6.218], [8.36, 0.092, 0.813], [9.155, 6.931, 10.642], [3.207, 4.21, 9.772], [5.938, 10.377, 1.378], [3.5, 2.876, 4.708], [5.011, 2.012, 2.089], [6.935, 6.695, 9.217], [0.856, 6.745, 0.181], [5.721, 3.027, 9.87], [6.81, 2.139, 5.483], [3.828, 8.446, 5.923], [7.288, 8.915, 10.374], [2.012, 5.098, 5.018], [5.099, 10.789, 3.883], [9.873, 1.796, 2.002], [8.9, 10.404, 8.554], [3.525, 10.405, 1.991], [2.418, 0.39, 4.811], [4.87, 9.092, 8.285], [9.397, 1.957, 10.273]], "Si": [[3.96, 8.044, 7.474], [8.718, 1.665, 0.889], [1.568, 0.765, 3.489], [9.593, 1.796, 3.581], [2.202, 7.589, 0.545], [7.585, 7.309, 10.588], [1.879, 9.238, 9.05], [0.791, 8.692, 2.88], [3.301, 4.438, 4.348], [8.108, 7.245, 5.007], [2.762, 3.896, 8.256], [4.916, 0.381, 2.318], [9.96, 9.276, 8.097], [0.245, 1.78, 10.119], [6.164, 1.811, 8.959], [7.84, 0.862, 5.559], [6.998, 10.369, 0.197]], "Y": [[3.758, 8.814, 3.879], [8.494, 3.712, 6.368], [5.202, 5.09, 9.541], [10.769, 6.369, 8.81], [0.765, 1.525, 6.456], [4.708, 1.369, 5.553], [2.962, 3.109, 0.835], [6.932, 9.2, 7.89]]}}, "run_times": ["melt and quench on the learned potential PET-MAD-S 1.6 (with VASP's single points, to correct its pressure), 6 runs (96 to 104 atoms): 6,564 to 12,192 s each on 4 vCPUs (AMD EPYC).", "r²SCAN+rVV10 relaxation in VASP, 6 runs (96 to 104 atoms): 271 to 1,987 s each on 16 vCPUs (AMD EPYC, Intel Xeon).", "r²SCAN response to a field in VASP, 4 runs (96 to 101 atoms): 727 to 1,194 s each on 16 vCPUs (AMD EPYC, Intel Xeon).", "r²SCAN+rVV10 force constants in VASP, 4 runs (96 to 101 atoms): 433 to 777 s each on 16 vCPUs (AMD EPYC, Intel Xeon).", "r²SCAN+rVV10 elastic constants in VASP, 6 runs (96 to 104 atoms): 710 to 989 s each on 16 vCPUs (AMD EPYC, Intel Xeon).", "HSE06 levels in VASP, 4 runs (96 to 101 atoms): 114 to 205 s each on 16 vCPUs (AMD EPYC, Intel Xeon).", "r²SCAN optical spectrum in VASP, 4 runs (96 to 101 atoms): 350 to 706 s each on 16 vCPUs (AMD EPYC, Intel Xeon)."]}